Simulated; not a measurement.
{"formula": "SrMgOsO6", "space_group": "P312", "property": "spin–orbit splittings at the band edges", "method": {"name": "r²SCAN with spin–orbit coupling", "program": "dft", "known_error": "In our tests on 11 semiconductors with no atom heavier than tellurium, r²SCAN's split-off energies were typically 5% under the measured ones (in Carrier and Wei, arXiv:cond-mat/0403409), while its gaps are usually too narrow, and its spin splittings have had only one test against measurement (Sakano et al., arXiv:1205.3005)."}, "notes": ["The bands, and so the gap, were made self-consistent with spin–orbit coupling, with no atom moved.", "Coordinates of k are in the reciprocal axes of the conventional cell.", "The remaining notes are on the crystal's structure and ground state.", "The gap in r²SCAN is typically 20 to 30% too narrow, by our tests."], "structure": {"cell": {"a": 5.211, "c": 5.259}, "sites": [["Sr", "1a", 0, 0, 0], ["Mg", "1d", "1/3", "2/3", 0.5], ["Os", "1f", "2/3", "1/3", 0.5], ["O", "6l", 0.3931, 0.029, 0.7016]], "relaxed_in": "r²SCAN", "starting_structure": "a calculated one from the Alexandria database"}, "values": {"r²SCAN_gap_without_the_coupling_eV": 1.47, "r²SCAN_gap_with_the_coupling_eV": 1.4, "valence_top_at": "near k = (0.31, 0, 0)", "conduction_bottom_at": "Γ", "valence_spin_splitting_meV": 1, "conduction_spin_splitting_meV": 0, "conduction_spin_splitting_coefficient_α_eV_Å": 0.09}, "ground_state": {"method": "r²SCAN", "program": "dft", "energy_above_hull_meV_per_atom": 23, "magnetic_order": "none"}, "notes_on_the_results": {"notes": ["Without the coupling, neither edge is a threefold level that lies clear of the other bands, so no split-off energy is given.", "Spins at the valence edge: the band's two branches lie within 1 meV of each other. The edge is a valley away from the k-points at which time reversal makes them meet, so it has no linear coefficient.", "Spins at the conduction edge: the band's two branches lie within 1 meV of each other. Near Γ they part by 2αk, with a linear coefficient α of 0.09 eV Å across [0 0 1] and 0.06 along it. The spins point towards the point or away from it, in a radial pattern, one way where k lies along [0 0 1] and the other way where it lies across that. Their component along any one axis makes up at most 42% of their squared length, with each direction of k weighted by its splitting squared. Rashba's pattern makes up 0% of the spins' squared length, with the same weights."]}, "run_times": {"this_property": ["r²SCAN+SOC single point with band energies (9 atoms, 81 k-points, with a search for the band edges over many further k-points): 14 s on 16 vCPUs (Intel Xeon)."]}}